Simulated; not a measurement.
{"formula": "La5AuSe4", "space_group": "Immm", "property": "orbital make-up of the electronic states", "method": {"name": "r²SCAN+rVV10, with Löwdin's projections of the states", "program": "our DFT code", "known_error": "In our tests on 61 crystals, our DFT code and VASP agreed within 0.05 eV on a centre and 1 point on a share nine times in ten, but another choice of orbitals often changes a share by 10 to 60% of itself, and typically moves a centre by 0.1 eV, or by 0.3 for an early metal's d and 0.7 for a metal's p."}, "notes": ["Our DFT code projects the states on free atoms' orbitals, made orthogonal by Löwdin's method, and our own script averages over energy, so counts and shares are approximate.", "A shell's centre is the mean energy of the middle 80% of its filled states, over all its element's atoms, and its marks are the means around their 10% and 90% points. Its count includes its share of the bonds, so a formally empty shell has one too.", "Energies are from the Fermi level, and states are counted down to −12 eV, or −17 for La 5d and Se 4p. A shell may have gaps between its marks, so its centre is a mean and needn't be a level. Weight in a distant band can pull a mark far out, and the centre too.", "Densities of states are of both spins, and are converged to about 5%, except beside narrow peaks and in dips. Those at the Fermi level are averaged over about 0.1 eV, so beside a steep edge they take in its tail.", "The rest of the states lies in shells that aren't named, such as most elements' outer s, or in no orbital, as between the atoms. Most metals' empty p shells aren't projected on, so their neighbours' counts and shares take in part of that weight.", "The d shell of La is wide enough to take in part of the neighbours' states, so its weight in the filled states and at the Fermi level can be too high.", "The f shell of La is empty in the free atom, so its count is mixed in from other states, and its weight in the filled states and at the Fermi level depends much on the projection.", "These states are calculated without spin–orbit coupling, which would split Au 5d and Se 4p."], "structure": {"cell": {"a": 4.279, "b": 6.144, "c": 21.75}, "sites": [["La", "2a", 0, 0, 0], ["La", "4i", 0, 0, 0.199], ["La", "4i", 0, 0, 0.4002], ["Au", "2d", 0.5, 0, 0.5], ["Se", "4j", 0.5, 0, 0.1011], ["Se", "4j", 0.5, 0, 0.299]], "relaxed_in": "r²SCAN+rVV10", "starting_structure": "a calculated one from the Alexandria database"}, "values": {"filled_shells": {"La 5d": {"electrons_per_atom": 2.1, "centre_eV": -2.83, "lower_mark_eV": null, "upper_mark_eV": -0.2}, "La 4f": {"electrons_per_atom": 0.2, "centre_eV": -2.52, "lower_mark_eV": -4.7, "upper_mark_eV": -0.1}, "Au 5d": {"electrons_per_atom": 9.5, "centre_eV": -5.09, "lower_mark_eV": -5.3, "upper_mark_eV": -4.7}, "Se 4p": {"electrons_per_atom": 4.4, "centre_eV": -4.25, "lower_mark_eV": -5.1, "upper_mark_eV": -3.6}}, "states_at_the_fermi_level_per_eV_per_atom": 0.66, "mean_states_per_eV_per_atom_in_ranges_from_the_fermi_level": {"−1.5 to 0 eV": 0.4, "−0.3 to 0 eV": 0.73, "0 to 0.3 eV": 0.6, "0 to 1.5 eV": 1.1}, "shares_at_the_fermi_level_percent": {"La 5d": 70, "La 4f": 11, "Se 4p": 4, "Au 5d": 2, "the rest": 13}, "states_at_the_fermi_level_per_eV_per_atom_of_its_element": {"La 5d": 0.93, "La 4f": 0.14, "Au 5d": 0.11, "Se 4p": 0.072}}, "ground_state": {"method": "r²SCAN+rVV10", "program": "our DFT code", "energy_above_hull_meV_per_atom": 24, "magnetic_order": "none"}, "notes_on_the_results": {"notes": ["Part of La 5d lies far down, among the s bands, which pull its lower mark down to −7.8 eV, so that isn't given as a value.", "Within 1.5 eV of the Fermi level the density of states, per eV and atom and averaged over about 0.1 eV, is highest (4.04) at the upper end of that range. Unaveraged, it is under 0.002, as in a gap or a very light band, from about −3.27 to −1.22 eV."]}, "run_times": {"this_property": ["Our DFT code, r²SCAN+rVV10 single point with density of states (10 atoms, 9×9×9 k-mesh, 16×16×16 k-mesh for the density of states): 97 s on 16 vCPUs (AMD EPYC)."]}}